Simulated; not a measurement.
{"formula": "Ba2ZrO4", "space_group": "I4/mmm", "property": "point defect", "of": {"defect": "N on O's site", "site": ["O", "4c", 0, 0.5, 0]}, "method": {"name": "HSE06 supercell at one k-point, with the atoms held where r²SCAN left them after a search in PBEsol, and corrected for its size", "program": "VASP 6.6.1, with our DFT code for the band gap and the permittivities, and pydefect 0.10.1 for the correction", "known_error": "Only two deep acceptors' levels were checked, which were 0.06 and 0.13 eV deeper than measured."}, "notes": ["Each charge's spin was chosen in PBEsol, at a k-point that splits degenerate levels, so a higher one may be the true one. Only the nearest neighbours are listed, so longer bonds may be left out.", "The remaining notes are on the crystal's structure and ground state.", "The gap in r²SCAN is typically 20 to 30% too narrow, by our tests."], "caution": "Some of these results are doubtful; see the notes after them.", "values": {"host_band_gap_eV": 4.6, "stable_charges": [3, 2, 1, 0, -1], "transition_levels": [{"charges": "+3/+2", "above_valence_band_eV": 0.98, "below_conduction_band_eV": 3.62}, {"charges": "+2/+1", "above_valence_band_eV": 1.56, "below_conduction_band_eV": 3.04}, {"charges": "+1/0", "above_valence_band_eV": 1.64, "below_conduction_band_eV": 2.96}, {"charges": "0/-1", "above_valence_band_eV": 1.82, "below_conduction_band_eV": 2.78}]}, "structure": {"cell": {"a": 4.196, "c": 13.474}, "sites": [["Ba", "4e", 0, 0, 0.3527], ["Zr", "2a", 0, 0, 0], ["O", "4c", 0, 0.5, 0], ["O", "4e", 0, 0, 0.1572]], "relaxed_in": "r²SCAN", "starting_structure": "a calculated one from the Materials Project"}, "ground_state": {"method": "r²SCAN", "program": "our DFT code", "energy_above_hull_meV_per_atom": 0, "magnetic_order": "none"}, "notes_on_the_results": {"notes": ["Charges from +3 to −1 were calculated, in a supercell of 63 atoms whose images lie 11.2 Å apart. There, at one mean-value k-point, away from Γ, VASP relaxed 16 defect structures with PBEsol, and then, with r²SCAN, the best at each charge that the defect held. A relaxation stops, often at its first step in the second functional, once it is predicted to gain under 4 meV more in the first or 8 meV in the second, and that gain is counted. One that runs out of steps may have up to 50 meV left. The size correction (after Kumagai and Oba) uses a static permittivity of 20 to 44 by axis. Of two sites it is on the one that is lowest at a charge of −1, by 0.37 eV in PBEsol. Its other charges were started only there, and on another site its levels may differ.", "VASP then ran HSE06 on five of the defect's structures and on the perfect cell, with the atoms held. Those are the states that were stable in r²SCAN or might become so, and the hybrid hasn't tested any other charge. The valence-band top is the perfect cell's highest level, moved by r²SCAN's step from its k-point to the true top, and the gap of 4.6 eV is HSE06's by our DFT code.", "As the Fermi level rises through the gap, the defect's charge goes from +3 to +2, then +1, then 0, then −1. (+3/+2) lies 0.98 eV above the valence-band top and 3.62 eV below the conduction-band bottom. (+2/+1) lies 1.56 eV above the valence-band top and 3.04 eV below the conduction-band bottom. (+1/0) lies 1.64 eV above the valence-band top and 2.96 eV below the conduction-band bottom. (0/−1) lies 1.82 eV above the valence-band top and 2.78 eV below the conduction-band bottom.", "Counting from the valence-band top, the study from r²SCAN's energies, in the same gap, has (+3/+2) at 1.08 eV; (+2/0) at 1.47 eV; (0/−1) at 1.87 eV.", "At a charge of −1, it has 2 Zr at 2.05 Å and 4 Ba at 2.88 Å, where O had 2 Zr at 2.10 Å and 4 Ba at 2.89 Å. At a charge of 0, with one unpaired electron and 67% of the atoms' spin on one N, it has 2 Zr at 2.14 Å and 4 Ba at 2.90 Å, where O had 2 Zr at 2.10 Å and 4 Ba at 2.89 Å. At a charge of +1, it has 1 O at 1.53 Å, 2 Zr at 2.14 to 2.22 Å and 2 Ba at 2.76 Å, where O had 2 Zr at 2.10 Å and 4 Ba at 2.89 Å, and lies 0.5 Å off the site, and one O atom has moved 1.1 Å towards the defect's site. At a charge of +2, with one unpaired electron and 86% of the atoms' spin on one N and one O, it has 1 O at 1.38 Å, 1 Zr at 2.20 Å and 2 Ba at 2.88 Å, where O had 2 Zr at 2.10 Å and 4 Ba at 2.89 Å, and lies 0.5 Å off the site, and one O atom has moved 1.3 Å towards the defect's site. At a charge of +3, with two unpaired electrons and 85% of the atoms' spin on one N and one O, it has 1 O at 1.29 Å and 2 Ba at 2.79 Å, where O had 2 Zr at 2.10 Å and 4 Ba at 2.89 Å, and lies 0.9 Å off the site, and one O atom has moved 1.2 Å towards the defect's site.", "At a charge of +3, HSE06 leaves a force of 1.3 eV/Å, net of any in the perfect cell, on an atom, so that state might gain up to some tenths of an eV by relaxing.", "The charges +1 and 0 are stable by 0.09 eV at most, which is within this method's error, so they may not all be stable. HSE06 often makes so wide a gap too narrow, by a few tenths of an eV or, in the widest, by over 2 eV, so levels may lie further from one edge or both than is given, and one just inside the true gap may be missed."]}, "run_times": {"this_property": ["Our DFT code, r²SCAN single point (7 atoms, 72 k-points): 6 s on 4 vCPUs (AMD EPYC).", "Our DFT code, HSE06 single point with band energies (7 atoms, 75 k-points, bands at 3 k-points): 19 s on 16 vCPUs (AMD EPYC).", "Our DFT code, r²SCAN single point with band energies (7 atoms, 147 k-points, bands at 4 k-points): 6 s on 4 vCPUs (AMD EPYC).", "Our DFT code, r²SCAN DFPT Γ-point phonons, permittivity and Born charges with their ground state (7 atoms, 72 k-points, 72-point k-mesh for the density and further k-points of its own for the field's response): 48 s on 4 vCPUs (Intel Xeon Platinum 8259CL).", "pydefect, finite-size charge corrections, 21 runs: 2 to 3 s each on 4 vCPUs, summing to 53 s.", "Its runs, timed or not, include those on the perfect crystal, and the semilocal search for the defect's structures."]}}